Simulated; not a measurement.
{"formula": "AgPdO2", "space_group": "P2/m", "property": "refractive index and optical absorption", "method": {"name": "r²SCAN by independent particles, moved to HSE06's gap, without excitons, local fields, phonons or spin–orbit coupling", "program": "dft", "known_error": "In our tests on 54 crystals with direct gaps over 1.2 eV, it missed the refractive index measured below the gap by 3% on average, while Abbe numbers were about a quarter too high, and absorption near the edge was often only half the measured."}, "notes": ["The onsets share the error of HSE06's gap. We have no test on such crystals, and in our tests on nine compounds of Pd, Pt or Ir without moments, none an oxide, fluoride or chloride, HSE06 missed the measured gap by 0.3 eV on average, either way.", "Coordinates of k are in the reciprocal axes of the conventional cell.", "The remaining notes are on the crystal's structure and ground state.", "r²SCAN puts Cu's and Ag's filled d levels too high, so such a compound's gap is typically 0.8 to 1.5 eV too narrow, and can close."], "caution": "Some of these results are doubtful; see the notes after them.", "values": {"refractive_index_at_long_wavelengths": 3.1, "electronic_permittivity": 9.62, "refractive_index_at_589_nm": 4.11, "refractive_index_at_589_nm_by_polarisation": {"at 14° from a": 3.89, "along b": 4.06, "at 13° from c": 4.35}, "birefringence_at_long_wavelengths": 0.262, "birefringence_at_589_nm": 0.465, "abbe_number": null, "onset_of_direct_absorption_at_1_per_μm_eV": 1.8, "onset_above_band_gap_eV": 0.57, "onset_of_direct_absorption_at_10_per_μm_eV": 2.06, "direct_absorption_at_589_nm_per_μm": 12, "efficiency_of_an_ideal_solar_cell_0.5_μm_thick_by_direct_absorption_percent": 16.4}, "structure": {"cell": {"a": 6.205, "b": 3.021, "c": 6.338, "beta": 117.28}, "sites": [["Ag", "1a", 0, 0, 0], ["Ag", "1c", 0, 0, 0.5], ["Pd", "1d", 0.5, 0, 0], ["Pd", "1h", 0.5, 0.5, 0.5], ["O", "2m", 0.2626, 0, 0.3585], ["O", "2n", 0.4025, 0.5, 0.7635]], "relaxed_in": "r²SCAN", "starting_structure": "a calculated one from the Materials Project"}, "ground_state": {"method": "r²SCAN", "program": "dft", "energy_above_hull_meV_per_atom": 0, "magnetic_order": "none"}, "notes_on_the_results": {"notes": ["Every transition is moved up by 1.01 eV, which makes the least direct gap 1.80 eV, as in HSE06. The band gap in HSE06 is 1.23 eV, and without phonons nothing is absorbed between the two.", "The transition across r²SCAN's least direct gap, at a point near k = (0.35, 0.33, 0.19), is weak: its Kane energy 2|p|²/m is 0.13 eV, as a mean over polarisations. The first transition at that point whose mean Kane energy is 1 eV or more lies 1.16 eV higher.", "The polarisations' onsets lie close together: their spread, from where one reaches 1 per μm to where all do, is 0.06 eV.", "Up to 9 eV, the mean ε₂, smoothed, has a peak of 14 at 2.9 eV.", "Light of 589 nm lies above the direct gap, so the index there is the real part of a complex one, which we haven't tested and which can change fast with the wavelength. The mean index doesn't rise from 656 nm to 486, where it is 3.93 and 3.78, so it has no Abbe number.", "Sunlight (AM1.5G) offers 38.5 mA/cm² above the band gap of 1.23 eV, of which a film 500 nm thick on a mirror, with no reflection at its front, absorbs 19.4 by direct transitions. With only the radiative loss of a perfect absorber with that gap, a film's efficiency would be 16.4%. With so indirect a gap a real film also absorbs with a phonon's help, as silicon does, and could be far more efficient. That is as uncertain as the absorption near the edge.", "The shift exceeds the gap that it corrects, so the strength of the absorption near the edge is uncertain.", "The remaining notes are on the crystal's structure and ground state.", "Learned potentials relaxed some other structures of this formula and put them higher, and DFT didn't calculate them, so one may still be lower."]}, "run_times": {"this_property": ["HSE06 single point with band energies (8 atoms, 150 k-points, bands at 8 k-points): 22 s on 16 vCPUs (AMD EPYC).", "r²SCAN single point with independent-particle optics, 2 runs (8 atoms, 336 k-points): 25 s (1 k-point for the optics, 21 empty bands) and 4.6 min (34 empty bands) on 4 vCPUs (AMD EPYC).", "Together these used 26 vCPU-minutes."]}}